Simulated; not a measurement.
{"formula": "SrPbCdO2Br2", "space_group": "Cm", "property": "electric field gradients and quadrupole couplings", "method": {"name": "r²SCAN", "program": "dft", "known_error": "In our tests on 74 crystals, 83 quadrupole couplings of various elements lay typically 10% from the measured ones, and within 25% four times in five, though small ones can be far off."}, "notes": ["The gradients are for atoms at rest. Vzz is the tensor's principal value of largest size. A coupling is the size of eQVzz/h, for the isotope's tabulated quadrupole moment Q (Stone, IAEA, INDC(NDS)-0833, 2021). A site's number counts its element's sites in the structure's order.", "Spin–orbit coupling is left out, which can move the gradients at and beside Pb. In our tests it moved some heavy elements' by next to nothing, and Bi's in Bi₂Se₃ by over half.", "We haven't compared a gradient at Pb with measurement, so the known error doesn't cover it.", "The remaining notes are on the crystal's structure and ground state.", "The gap in r²SCAN is typically 20 to 30% too narrow, by our tests.", "With spin–orbit coupling a gap in r²SCAN is usually too narrow, so it needn't be nearer the real one than the gap without."], "caution": "Some of these results are doubtful; see the notes after them.", "structure": {"cell": {"a": 12.333, "b": 3.977, "c": 7.839, "beta": 122.19}, "sites": [["Sr", "2a", 0, 0, 0], ["Pb", "2a", 0.3858, 0, 0.5397], ["Cd", "2a", 0.1883, 0, 0.7487], ["O", "2a", 0.0013, 0, 0.6858], ["O", "2a", 0.3778, 0, 0.8226], ["Br", "2a", 0.6084, 0, 0.3999], ["Br", "2a", 0.7472, 0, 0.0646]], "relaxed_in": "r²SCAN", "starting_structure": "a calculated one from the Open Quantum Materials Database"}, "values": {"sites": {"Sr": {"Vzz_1e21_V_per_m2": 6.8, "asymmetry": 0.33, "isotope": "87Sr", "quadrupole_coupling_size_MHz": 50.1, "highest_NQR_line_MHz": 8.28}, "Pb": {"Vzz_1e21_V_per_m2": 30.1, "asymmetry": 0.98}, "Cd": {"Vzz_1e21_V_per_m2": -28.5, "asymmetry": 0.1}, "O1": {"Vzz_1e21_V_per_m2": -6.57, "asymmetry": 0.25, "isotope": "17O", "quadrupole_coupling_size_MHz": 4.07, "highest_NQR_line_MHz": 1.21}, "O2": {"Vzz_1e21_V_per_m2": -5.68, "asymmetry": 0.96, "isotope": "17O", "quadrupole_coupling_size_MHz": 3.51, "highest_NQR_line_MHz": 0.936}, "Br1": {"Vzz_1e21_V_per_m2": 6.85, "asymmetry": 0.71, "Vzz_axis": "at 40° to its shortest bond (to Cd)", "isotope": "79Br", "quadrupole_coupling_size_MHz": 51.1, "highest_NQR_line_MHz": 27.6}, "Br2": {"Vzz_1e21_V_per_m2": 4.81, "asymmetry": 0.49, "Vzz_axis": "at 48° to its shortest bond (to Cd)", "isotope": "79Br", "quadrupole_coupling_size_MHz": 35.9, "highest_NQR_line_MHz": 18.7}}}, "ground_state": {"method": "r²SCAN", "program": "dft", "energy_above_hull_meV_per_atom": 0, "magnetic_order": "none"}, "notes_on_the_results": {"notes": ["By Löwdin's projections, Br1's p orbital along the axis of Vzz holds 1.83 electrons, and the two across it 1.85 each on average; Br2's p orbital along the axis of Vzz holds 1.83 electrons, and the two across it 1.85 each on average. These counts move charge from anions to cations, so they compare only between sites with like neighbours, and to about 0.03 electron. In our tests an imbalance of under 0.2 electron followed the gradient poorly.", "Where the asymmetry is near 1, Vzz's sign and axis say little."]}, "run_times": {"this_property": ["r²SCAN single point with electric field gradients (7 atoms, 240 k-points): 23 s on 4 vCPUs (Intel Xeon).", "r²SCAN single point (7 atoms, 240 k-points): 36 s on 4 vCPUs (Intel Xeon).", "Together these used 3.9 vCPU-minutes."]}}